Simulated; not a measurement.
{"formula": "IrAu3Zn6", "space_group": "P2_1/m", "property": "Bader charges", "method": {"name": "r²SCAN, with Bader's analysis of the density", "program": "our DFT code", "known_error": "In our tests on over 100 crystals, our DFT code's and VASP's mean charges of an element differed by 0.01 e in the median, and by about 0.3 e at most, in perchlorates, where our DFT code's match a calculation with all the electrons."}, "notes": ["Sites are numbered by element in the order of the structure's list, and are given only where an element's atoms differ by 0.05 e or more.", "A Bader charge is not an oxidation state: in a salt it's usually smaller, and in an alloy it also counts how the atoms share the space.", "Our own script averages the atoms' charges, and gives any maximum of the density on a bond between two like atoms of a non-metal or metalloid to those atoms.", "Electrons between the atoms, as in an electride, count as an atom's unless the density has a maximum there.", "The values leave out spin–orbit coupling."], "structure": {"cell": {"a": 8.129, "b": 4.103, "c": 9.086, "beta": 97.51}, "sites": [["Ir", "2e", 0.0469, 0.25, 0.3804], ["Au", "2e", 0.2473, 0.25, 0.0136], ["Au", "2e", 0.4648, 0.25, 0.6025], ["Au", "2e", 0.6551, 0.25, 0.2085], ["Zn", "2e", 0.1467, 0.25, 0.6737], ["Zn", "2e", 0.3406, 0.25, 0.3063], ["Zn", "2e", 0.5462, 0.25, 0.9032], ["Zn", "2e", 0.7744, 0.25, 0.5055], ["Zn", "2e", 0.8694, 0.25, 0.7924], ["Zn", "2e", 0.9449, 0.25, 0.0979]], "relaxed_in": "r²SCAN", "starting_structure": "a calculated one from the Alexandria database"}, "values": {"mean_charges_e": {"Ir": -0.99, "Au": -0.62, "Zn": 0.48}, "charges_of_unlike_sites_e": {"Au1": -0.77, "Au2": -0.57, "Au3": -0.54, "Zn1": 0.53, "Zn2": 0.51, "Zn3": 0.54, "Zn4": 0.52, "Zn5": 0.34, "Zn6": 0.42}, "mean_basin_volumes_Å3": {"Ir": 19.7, "Au": 20.0, "Zn": 11.8}}, "ground_state": {"method": "r²SCAN", "program": "our DFT code", "energy_above_hull_meV_per_atom": 47, "magnetic_order": "none"}, "run_times": {"this_property": ["Our DFT code, r²SCAN single point with Bader charges (20 atoms, 294 k-points): 39 s on 16 vCPUs (Intel Xeon)."]}}